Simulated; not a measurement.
{"formula": "Cd", "space_group": "P6_3/mmc", "property": "relaxed structure and ground state", "method": {"name": "HSEsol", "program": "dft", "in_general": "The crystal is relaxed with density functional theory in a plane-wave PAW code, using HSEsol, a hybrid of PBEsol with a quarter of exact exchange at short range, with spin. DFT starts from a learned potential's guess (PET-MAD or PET-OMat) where that lies near the starting structure, and from the starting structure too where the guess goes far. A few collinear magnetic orders are tried wherever a moment survives, and the relaxation keeps the starting symmetry unless such an order lowers it. All this is at 0 K, for perfectly ordered crystals, without zero-point energy, spin–orbit coupling, a Hubbard U or long-range dispersion forces. Here r²SCAN relaxes each crystal first and searches its magnetic orders. HSEsol then relaxes it again on a coarser k-mesh, and its energy is corrected to the usual mesh by the change that r²SCAN shows between the two. In HSE06, where we tested it, that leaves an error of about 2 meV per atom in an insulator, and up to 20 in a metal. Where both functionals give a crystal no moments and a gap of over 0.15 eV, and r²SCAN shows that the coarser mesh displaces its structure, that is corrected in the same way.", "caveats": ["HSEsol keeps HSE06's screening length, which HSE06's authors chose partly by its agreement with 13 solids' measured band gaps."]}, "notes": ["HSEsol began from r²SCAN's result, and ran on a coarser k-mesh. Its energy is corrected to the usual mesh by the change that r²SCAN shows between the two, which in a metal leaves it uncertain by 5 to 20 meV per atom."], "values": {"volume_Å3_per_atom": 20.96, "density_g_per_cm3": 8.91, "formation_energy_eV_per_atom": 0.0, "band_gap_eV": 0.0, "magnetic_order": "none"}, "structure": {"cell": {"a": 2.97, "c": 5.486}, "sites": [["Cd", "2c", "1/3", "2/3", 0.25]], "relaxed_in": "HSEsol", "starting_structure": "a measured one from the Crystallography Open Database", "before_relaxation": {"space_group": "P6_3/mmc", "cell": {"a": 2.979, "c": 5.618}, "sites": [["Cd", "2c", "1/3", "2/3", 0.25]]}}, "measured": ["Measured at an unlisted temperature: a = 2.979 Å and c = 5.618 Å (Wyckoff, Crystal Structures, volume 1, 1963; COD 9008490). The relaxed volume is 2.9% smaller."], "notes_on_the_results": {"notes": ["Relaxed Cd: space group P6_3/mmc, 2 atoms in the primitive cell, 20.96 Å³ per atom, 8.91 g/cm³", "Neighbours: Cd has 12 Cd (6 at 2.97 and 6 at 3.23 Å) [anticuboctahedron].", "Formation energy: 0.000 eV per atom, from hcp Cd (space group P6_3/mmc).", "Magnetism: no moments. No lower state with moments came from a search in r²SCAN.", "r²SCAN had relaxed the crystal to 22.12 Å³ per atom.", "Band gap (HSEsol): none, so it is a metal."]}, "run_times": {"this_calculation": ["r²SCAN single point, 5 runs (2 atoms): from 1 s (1,183 k-points) to 10 s (1,372 k-points, spin-polarised, light settings) on 4 vCPUs, summing to 21 s.", "r²SCAN relaxation, 2 runs (2 atoms, 9 steps): 37 s (2,601 k-points) and 58 s (5,819 k-points) on 4 vCPUs (Intel Xeon).", "HSEsol relaxation, 2 runs (2 atoms, 1,183 k-points): 39 s (2 steps) and 3.6 min (8 steps) on 16 vCPUs (AMD EPYC).", "Together these used 76 vCPU-minutes."]}}